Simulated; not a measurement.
{"formula": "ZnO", "space_group": "P6_3mc", "property": "electronic permittivity and Born charges", "method": {"name": "HSE06 perturbation theory, with the ions held, on the structure from r²SCAN", "program": "dft", "known_error": "In our tests of HSE06 on 19 crystals without moments, the electronic permittivity was typically 2% from the measured one, and at worst 35% too low."}, "notes": ["The indices and the reflectance, at normal incidence, hold well below the gap and above the vibrations, and the polarisability is by Clausius and Mossotti's relation. A single permittivity is a mean over directions, and the single index and the reflectance follow from the mean electronic permittivity. The principal indices are listed lowest first, and the birefringence is their spread.", "Tensors have x along a and y in the plane of a and b, and a Born tensor is that of the atom at its site's listed position, with a row for each direction of the field. An element's sites are numbered in the structure's order.", "The structure's stability wasn't tested in HSE06.", "The remaining notes are on the crystal's structure and ground state.", "A crystal with this formula and space group has been made, but this one began from another, predicted structure, and needn't have the same arrangement of atoms.", "The gap of an oxide of Zn, Cd, In or tetravalent Sn in r²SCAN is often half the real one."], "caution": "Some of these results are doubtful; see the notes after them.", "structure": {"cell": {"a": 3.223, "c": 20.989}, "sites": [["Zn", "2a", 0, 0, 0], ["Zn", "2b", "1/3", "2/3", 0.1251], ["Zn", "2b", "1/3", "2/3", 0.3749], ["Zn", "2b", "1/3", "2/3", 0.7501], ["O", "2a", 0, 0, 0.094], ["O", "2b", "1/3", "2/3", 0.2191], ["O", "2b", "1/3", "2/3", 0.469], ["O", "2b", "1/3", "2/3", 0.8439]], "relaxed_in": "r²SCAN", "starting_structure": "a calculated one from the Open Quantum Materials Database"}, "values": {"electronic_permittivity": 3.78, "refractive_index": 1.94, "principal_refractive_indices": [1.942, 1.942, 1.946], "birefringence": 0.004, "reflectance_below_the_gap": 0.103, "electronic_polarisability_Å3_per_formula_unit": 2.71, "electronic_permittivity_tensor": [[3.77, 0, 0], [0, 3.77, 0], [0, 0, 3.79]], "born_charges_e": [{"site": "Zn1", "mean": 2.09}, {"site": "Zn2", "mean": 2.09}, {"site": "Zn3", "mean": 2.09, "tensor": [[2.07, 0, 0], [0, 2.07, 0], [0, 0, 2.13]]}, {"site": "Zn4", "mean": 2.08, "tensor": [[2.09, 0, 0], [0, 2.09, 0], [0, 0, 2.07]]}, {"site": "O1", "mean": -2.09, "tensor": [[-2.09, 0, 0], [0, -2.09, 0], [0, 0, -2.08]]}, {"site": "O2", "mean": -2.09, "tensor": [[-2.08, 0, 0], [0, -2.08, 0], [0, 0, -2.11]]}, {"site": "O3", "mean": -2.09, "tensor": [[-2.09, 0, 0], [0, -2.09, 0], [0, 0, -2.08]]}, {"site": "O4", "mean": -2.08, "tensor": [[-2.08, 0, 0], [0, -2.08, 0], [0, 0, -2.09]]}]}, "measured": ["Measured on ZnO (wurtzite, P63mc): electronic permittivity 4 (averaged).", "Measured on ZnO (wurtzite, P63mc): electronic permittivity 3.72 (low temperature).", "Measured on ZnO (wurtzite, P63mc): electronic permittivity 3.7 (298 K).", "Measured on ZnO (zincite, P63mc): refractive index 2.", "Measured on ZnO (zincite, P63mc): refractive index 2.004 (at 589 nm, single value).", "Measured on ZnO (wurtzite, P63mc): refractive index 2.029 (300 K, one of two principal indices).", "Measured on ZnO (zincite, P63mc): size of the birefringence 0.016 (at 589 nm, uniaxial positive).", "Measured on ZnO (hexagonal, P63mc): size of the birefringence 0.016 (at 589 nm)."], "ground_state": {"method": "r²SCAN", "program": "dft", "energy_above_hull_meV_per_atom": 7, "magnetic_order": "none"}, "notes_on_the_results": {"notes": ["Where the gap without exact exchange is narrow or closed, as it is here, HSE06's electronic permittivity can be far off.", "The remaining notes are on the crystal's structure and ground state.", "The crystal lies 7 meV per atom above another structure of this formula, a measured one (COD 2300450) in space group P6_3mc too but with its atoms arranged differently."]}, "run_times": {"this_property": ["HSE06 single point (16 atoms, 98 k-points): 30 s on 16 vCPUs (AMD EPYC).", "HSE06 DFPT permittivity and Born charges with their ground state (16 atoms, 98 k-points, 288-point k-mesh for the field's response in a reduced basis, 16-point k-mesh for the exact exchange in that response): 16 min on 32 vCPUs (AMD EPYC).", "Together these used 8.7 vCPU-hours."]}}